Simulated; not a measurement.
{"formula": "TeSe", "space_group": "P1", "property": "point defect", "of": {"defect": "P on Se's site", "site": ["Se", "1a", 0.7339, 0.7725, 0.8357]}, "method": {"name": "DD-RSH-CAM supercell at one k-point, with the atoms held where r²SCAN+rVV10 left them after a search in PBEsol, and corrected for its size", "program": "VASP 6.6.1, with our DFT code for the band gap and the permittivities, and pydefect 0.10.1 for the correction", "known_error": "Four deep acceptors' levels were 0.4 to 1.2 eV deeper than measured."}, "notes": ["Charges from +3 to −1 were calculated, in a supercell of 48 atoms whose images lie 11.5 Å apart. There, at one mean-value k-point, away from Γ, VASP relaxed 19 defect structures with PBEsol, and then, with r²SCAN+rVV10, the best at each charge that the defect held. A relaxation stops, often at its first step in the second functional, once it is predicted to gain under 4 meV more in the first or 8 meV in the second, and that gain is counted. One that runs out of steps may have up to 50 meV left. The size correction (after Kumagai and Oba) uses a static permittivity of 19 to 31 by axis. Of three sites it is on the one that is lowest at a charge of −1, by 0.12 and 0.17 eV in PBEsol. Its other charges were started only there, and on another site its levels may differ.", "VASP then ran DD-RSH-CAM on four of the defect's structures and on the perfect cell, with the atoms held. Those are the states that were stable in r²SCAN or might become so, and the hybrid hasn't tested any other charge. The valence-band top is the perfect cell's highest level, moved by r²SCAN's step from its k-point to the true top, and the gap of 0.9 eV is DD-RSH-CAM's by our DFT code. These values leave out spin–orbit coupling, which narrows the ground state's gap by 0.14 eV. DD-RSH-CAM's share of exact exchange falls from 100% at short range to 5% at long range, which is the inverse of the crystal's electronic permittivity, and is half way between at 0.4 Å.", "Only the nearest neighbours are listed, so longer bonds may be left out.", "The remaining notes are on the crystal's structure and ground state.", "Without spin–orbit coupling, a narrow gap in r²SCAN+rVV10 of a compound of Sb, Te, Hg or Tl can be too wide as well as too narrow.", "With spin–orbit coupling a gap in r²SCAN+rVV10 is usually too narrow, so it needn't be nearer the real one than the gap without."], "structure": {"cell": {"a": 4.314, "b": 4.361, "c": 10.986, "alpha": 89.07, "beta": 89.46, "gamma": 61.12}, "sites": [["Te", "1a", 0, 0, 0], ["Te", "1a", 0.0043, 0.9924, 0.5149], ["Te", "1a", 0.7362, 0.7229, 0.336], ["Se", "1a", 0.5047, 0.2229, 0.1666], ["Se", "1a", 0.504, 0.23, 0.6816], ["Se", "1a", 0.7339, 0.7725, 0.8357]], "relaxed_in": "r²SCAN+rVV10", "starting_structure": "a calculated one from the Materials Project"}, "values": {"host_band_gap_eV": 0.89, "stable_charges": [1, -1], "transition_levels": [{"charges": "+1/-1", "above_valence_band_eV": 0.13, "below_conduction_band_eV": 0.75}]}, "ground_state": {"method": "r²SCAN+rVV10", "program": "our DFT code", "energy_above_hull_meV_per_atom": 2, "magnetic_order": "none"}, "notes_on_the_results": {"notes": ["As the Fermi level rises through the gap, the defect's charge goes from +1 to −1. (+1/−1) lies 0.13 eV above the valence-band top and 0.75 eV below the conduction-band bottom. It takes more than one electron at once (negative U), and there the charge 0 lies 0.13 eV higher by a hydrogen-like estimate.", "Counting from the valence-band top, the study from r²SCAN+rVV10's energies, in HSE06's gap of 1.0 eV, has (+1/−1) at 0.08 eV. That puts (+1/−1) 0.94 eV below HSE06's conduction-band bottom.", "At a charge of −1, it has 1 Se at 2.28 Å and 2 Te at 2.56 to 2.76 Å, where Se had 1 Se at 2.42 Å and 1 Te at 2.60 Å. At a charge of +1, it has 2 Se at 2.31 to 2.35 Å and 1 Te at 2.59 Å, where Se had 1 Se at 2.42 Å and 1 Te at 2.60 Å, and one Se atom has moved 0.9 Å towards the defect's site."]}, "run_times": {"this_property": ["Our DFT code, r²SCAN DFPT permittivity and Born charges with their ground state (6 atoms, 252 k-points, further k-points of its own for the field's response): 2.3 min on 16 vCPUs (AMD EPYC).", "Our DFT code, RPA@r²SCAN dielectric matrix at one q-point with its ground state (6 atoms, 4 k-points, 755 empty bands, 150 eV screening cutoff): 12 s on 16 vCPUs (AMD EPYC).", "Our DFT code, DD-RSH-CAM single point (6 atoms, 96 k-points): 3.1 min on 16 vCPUs (Intel Xeon).", "Our DFT code, DD-RSH-CAM's screened stand-in single point with band energies (6 atoms, 96 k-points, bands at 6 k-points): 5.6 min on 16 vCPUs (AMD EPYC).", "Our DFT code, r²SCAN single point, 2 runs (6 atoms): 10 s (50 k-points) and 26 s (252 k-points) on 4 vCPUs (Intel Xeon).", "Our DFT code, r²SCAN single point with band energies, 5 runs (6 atoms): from 14 s (140 k-points, bands at 15 k-points) to 56 s (140 k-points, bands at 370 k-points) on 4 vCPUs, summing to 2.3 min.", "Our DFT code, r²SCAN single point with band energies (6 atoms, 140 k-points, bands at 15 k-points): 5 s on 16 vCPUs (AMD EPYC).", "Our DFT code, HSE06 single point with band energies (6 atoms, 96 k-points, bands at 7 k-points): 4.0 min on 16 vCPUs (AMD EPYC).", "Our DFT code, r²SCAN DFPT Γ-point phonons, permittivity and Born charges with their ground state (6 atoms, 252 k-points, further k-points of its own for the field's response): 3.2 min on 16 vCPUs (AMD EPYC).", "pydefect, finite-size charge corrections, 24 runs: 2 to 3 s each on 4 vCPUs (AMD EPYC), summing to 60 s.", "Its runs, timed or not, include those on the perfect crystal, and the semilocal search for the defect's structures."]}}